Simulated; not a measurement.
{"material": "RhSn₂ on 6H-SiC(000-1)", "family": "contacts to silicon carbide", "design": {"semiconductor": "6H-SiC", "face": "(000-1)", "contact": "RhSn2"}, "name": "RhSn₂ on 6H-SiC(000-1)", "semiconductor": "6H-SiC", "semiconductor_face": "(000-1)", "contact": "RhSn2", "contact_structure": "relaxed from COD 1523795", "contact_space_group": "I4/mcm", "spin": "none, so any magnetic order is left out", "terminating_element": null, "segregated_element": null, "method": "Periodic cells of alternating semiconductor and contact, each with two interfaces and its own orientation of the contact, which takes the strain. The learned potential PET-MAD chose each cell's endings and arrangement. Our DFT code then relaxed all but the semiconductor's middle in r²SCAN (PAW, 480 eV). A barrier joins r²SCAN's Fermi level to the bulk's HSE06 band edges through the electrostatic potential in that middle, with spin–orbit coupling in the valence edge. It is the named face's, and the interface energy is the mean of that face's and the opposite one's. The interface energy is against the bulk semiconductor and the strained contact, whose strain energy is the learned potential's, at the chemical potentials given, which are in the middle of any range that is left free, and against the pure element for any added atoms. That with no reservoir has each cell at the potentials that favour it least, of those that the two crystals allow. A relaxation has settled once its forces are under 0.12 eV/Å and the next step promises under 0.03 eV, or once they are under 0.35 eV/Å and two steps have gained under 0.03 eV.", "check_against_measurements": {"summary": "This method failed its comparison with measurements on such contacts. Against 8 published barriers of cleanly laid or reacted contacts on bare 6H-SiC, it was 0.39 eV off (root mean square), and 0.18 eV too high on average. Seven more, on oxygen-covered 3C-SiC, were 0.71 eV too low. Over all 15, the difference between two contacts was 0.51 eV off, which is worse than the 0.41 eV of predicting none, and had the right sign in only 12 of 23 pairs that differ by 0.2 eV or more. Most compounds, and interface energies, are unchecked. The calculated gaps are 0.11 to 0.14 eV under the measured ones in Hara's thesis (Kyoto University). So these values are this method's, and aren't known to be a real contact's.", "properties": {}}, "notes": ["on this polar face the barrier is rough, as the potential's slope in the semiconductor's middle is followed in a straight line to the face", "every interface is clean and at 0 K; the search lets the outer 3 to 4 Å of each crystal mix, which for a reactive metal can take up most or all of the contact, as that may be only 11 Å thick", "the search is short and can miss the lowest arrangement, and the barriers have no image lowering or band bending", "the k-mesh is shifted to leave out the zone's centre, so states at a band's very edge aren't sampled; a negative barrier means that the Fermi level lies in the band, and its size is rough", "VASP supplied the band edges' small steps from the k-mesh to the true extrema, and the spin–orbit shift", "the search could add or remove outer atoms, so the element that meets the contact needn't be the one that usually ends this face"], "electron_barrier_eV": 1.41, "hole_barrier_eV": 1.5, "hse06_band_gap_eV": 2.91, "interface_energy_J_per_m2": 1.41, "interface_energy_with_no_reservoir_J_per_m2": 2.16, "values_are": "means over the cells", "cells_without_a_result": 0, "barrier_standard_error_eV": 0.16, "barrier_standard_error_is": "from the 0.27 eV by which such a contact's cells usually scatter", "chemical_potentials_against_the_elements_eV": {"Si": -0.36, "C": -0.36, "Rh": -0.66, "Sn": -0.33}, "cells": [{"contact_face": "(112)", "contact_strains_percent": [1.5, -0.8], "area_angstrom2": 49.2, "formula": "C48Rh14Si53Sn22", "electron_barrier_eV": 1.31, "hole_barrier_eV": 1.6, "interface_energy_J_per_m2": 1.36, "rough_electron_barrier_at_the_opposite_face_eV": 1.13, "k_mesh": [6, 4, 1], "largest_force_eV_per_angstrom": 0.167, "relaxation_settled": true, "thickest_mixed_layer_angstrom": 0.7, "contact_atoms": 36, "contact_atoms_over_3.6_angstrom_from_the_semiconductors": 21, "structure_from_the_learned_potential": {"lattice_angstrom": [[4.615, 2.664, 0.0], [-4.615, 7.993, 0.0], [-2.204, -1.291, 36.489]], "species": ["Sn", "Sn", "Rh", "Rh", "Sn", "Sn", "Sn", "Sn", "Rh", "Rh", "Si", "Rh", "Si", "Si", "Si", "Si", "Si", "Si", "C", "C", "C", "C", "C", "C", "Si", "Si", "Si", "Si", "Si", "Si", "C", "C", "C", "C", "C", "C", "Si", "Si", "Si", "Si", "Si", "Si", "C", "C", "C", "C", "C", "C", "Si", "Si", "Si", "Si", "Si", "Si", "C", "C", "C", "C", "C", "C", "Si", "Si", "Si", "Si", "Si", "Si", "C", "C", "C", "C", "C", "C", "Si", "Si", "Si", "Si", "Si", "Si", "C", "C", "C", "C", "C", "C", "Si", "Si", "Si", "Si", "Si", "Si", "C", "C", "C", "C", "C", "C", "Si", "Si", "Si", "Si", "Si", "Si", "C", "C", "C", "C", "C", "C", "Si", "Si", "Si", "Si", "Sn", "Sn", "Rh", "Rh", "Rh", "Sn", "Sn", "Sn", "Sn", "Rh", "Rh", "Sn", "Sn", "Sn", "Rh", "Sn", "Rh", "Sn", "Sn", "Sn", "Rh", "Sn", "Rh", "Sn", "Sn"], "cartesian_positions_angstrom": [[0.243, 8.989, -15.486], [1.746, 6.39, -15.486], [-0.163, 4.294, -15.479], [-2.518, 8.374, -15.478], [-0.324, 1.593, -14.316], [-1.334, 6.343, -13.8], [0.986, 4.444, -13.06], [-1.824, 9.3, -13.057], [-1.68, 3.839, -12.946], [-3.675, 7.291, -12.944], [0.818, 7.58, -12.574], [3.189, 3.622, -11.958], [-1.562, 4.39, -10.561], [-3.135, 7.113, -10.56], [0.025, 7.122, -10.408], [0.017, 1.787, -10.321], [1.545, 4.446, -10.274], [-1.532, 9.774, -10.27], [-1.56, 6.207, -9.915], [-0.006, 3.561, -9.776], [-3.074, 8.876, -9.775], [-0.0, 8.891, -9.741], [1.545, 6.214, -9.742], [3.082, 3.557, -9.672], [-1.545, 6.215, -7.96], [-0.008, 3.561, -7.868], [-3.074, 8.873, -7.867], [0.008, 8.883, -7.864], [1.542, 6.226, -7.865], [3.08, 3.556, -7.796], [-0.01, 5.34, -7.273], [-1.536, 7.982, -7.273], [-3.064, 5.337, -7.265], [1.53, 2.662, -7.244], [-4.609, 7.992, -7.233], [-1.537, 2.672, -7.234], [-3.07, 5.333, -5.36], [-1.536, 7.986, -5.363], [-1.537, 2.671, -5.34], [-0.006, 5.335, -5.363], [0.005, -0.002, -5.339], [1.535, 2.663, -5.342], [0.0, 8.878, -4.727], [1.544, 0.886, -4.721], [1.535, 6.219, -4.727], [-1.539, 6.217, -4.723], [3.078, 3.553, -4.72], [0.001, 3.558, -4.722], [0.0, 8.882, -2.831], [1.538, 0.888, -2.831], [1.538, 6.217, -2.831], [-1.538, 6.217, -2.831], [3.077, 3.553, -2.831], [0.0, 3.553, -2.831], [-1.538, 9.77, -2.204], [0.0, 1.776, -2.204], [0.0, 7.105, -2.204], [-3.077, 7.105, -2.204], [1.538, 4.441, -2.204], [-1.538, 4.441, -2.204], [-1.538, 9.77, -0.317], [0.0, 1.776, -0.317], [0.0, 7.105, -0.317], [-3.077, 7.105, -0.317], [1.538, 4.441, -0.317], [-1.538, 4.441, -0.317], [-3.077, 5.329, 0.307], [-1.538, 7.993, 0.307], [-1.538, 2.664, 0.307], [0.0, 5.329, 0.307], [0.0, 0.0, 0.307], [1.538, 2.664, 0.307], [-3.077, 5.329, 2.2], [-1.538, 7.993, 2.2], [-1.538, 2.664, 2.2], [0.0, 5.329, 2.2], [0.0, 0.0, 2.2], [1.538, 2.664, 2.2], [-1.538, 9.77, 2.831], [0.0, 1.776, 2.831], [0.0, 7.105, 2.831], [-3.077, 7.105, 2.831], [1.538, 4.441, 2.831], [-1.538, 4.441, 2.831], [-1.533, 9.757, 4.708], [0.01, 1.78, 4.704], [-0.008, 7.099, 4.736], [-3.075, 7.094, 4.732], [1.532, 4.449, 4.708], [-1.545, 4.445, 4.732], [0.0, 8.872, 5.374], [1.544, 0.88, 5.337], [1.532, 6.219, 5.374], [-1.542, 6.213, 5.4], [3.08, 3.553, 5.279], [-0.003, 3.558, 5.337], [3.079, 3.552, 7.123], [-3.06, 8.872, 7.227], [0.004, 3.566, 7.227], [-0.018, 8.874, 7.277], [1.524, 6.199, 7.277], [-1.519, 6.226, 7.334], [1.551, 2.668, 7.752], [-1.524, 2.639, 7.804], [-0.012, 0.021, 7.805], [-1.551, 8.009, 7.923], [0.009, 5.305, 7.924], [1.529, 7.984, 7.942], [1.825, 2.825, 9.58], [3.052, 4.95, 9.633], [4.276, 2.833, 9.632], [1.523, 7.986, 9.819], [-1.618, 8.186, 10.249], [0.126, 5.157, 10.252], [0.32, 1.966, 11.134], [-3.915, 6.927, 11.215], [-2.119, 3.804, 11.212], [2.722, 3.345, 12.405], [1.493, 7.965, 13.196], [-3.303, 8.573, 13.464], [-0.378, 3.502, 13.466], [-0.698, 9.395, 13.909], [1.638, 5.351, 13.91], [-0.859, 6.604, 14.558], [2.614, 3.28, 15.464], [0.643, 9.22, 16.24], [0.236, 4.541, 16.216], [2.155, 6.597, 16.243], [-2.087, 8.578, 16.222], [0.171, 1.868, 16.987], [-0.985, 6.53, 17.79], [1.642, 4.43, 18.623], [-3.386, 7.822, 18.628], [3.122, 1.86, 18.627], [-1.066, 3.811, 18.63], [1.177, 7.775, 19.432], [0.001, 1.766, 20.331]]}, "structure_relaxed_in_r2scan": {"lattice_angstrom": [[4.615, 2.664, 0.0], [-4.615, 7.993, 0.0], [-2.1, -1.218, 36.551]], "species": ["Sn", "Sn", "Rh", "Rh", "Sn", "Sn", "Sn", "Sn", "Rh", "Rh", "Si", "Rh", "Si", "Si", "Si", "Si", "Si", "Si", "C", "C", "C", "C", "C", "C", "Si", "Si", "Si", "Si", "Si", "Si", "C", "C", "C", "C", "C", "C", "Si", "Si", "Si", "Si", "Si", "Si", "C", "C", "C", "C", "C", "C", "Si", "Si", "Si", "Si", "Si", "Si", "C", "C", "C", "C", "C", "C", "Si", "Si", "Si", "Si", "Si", "Si", "C", "C", "C", "C", "C", "C", "Si", "Si", "Si", "Si", "Si", "Si", "C", "C", "C", "C", "C", "C", "Si", "Si", "Si", "Si", "Si", "Si", "C", "C", "C", "C", "C", "C", "Si", "Si", "Si", "Si", "Si", "Si", "C", "C", "C", "C", "C", "C", "Si", "Si", "Si", "Si", "Sn", "Sn", "Rh", "Rh", "Rh", "Sn", "Sn", "Sn", "Sn", "Rh", "Rh", "Sn", "Sn", "Sn", "Rh", "Sn", "Rh", "Sn", "Sn", "Sn", "Rh", "Sn", "Rh", "Sn", "Sn"], "cartesian_positions_angstrom": [[0.182, 8.943, -15.504], [1.682, 6.345, -15.504], [-0.231, 4.234, -15.492], [-2.603, 8.342, -15.492], [-0.358, 1.572, -14.374], [-1.356, 6.323, -13.814], [0.962, 4.426, -13.075], [-1.84, 9.279, -13.075], [-1.693, 3.838, -12.947], [-3.676, 7.274, -12.947], [0.784, 7.559, -12.592], [3.15, 3.596, -11.87], [-1.549, 4.382, -10.572], [-3.133, 7.126, -10.572], [0.03, 7.124, -10.399], [0.042, 1.801, -10.313], [1.547, 4.453, -10.267], [-1.524, 9.772, -10.267], [-1.56, 6.205, -9.908], [0.002, 3.566, -9.756], [-3.065, 8.878, -9.756], [0.006, 8.893, -9.736], [1.551, 6.217, -9.736], [3.103, 3.568, -9.674], [-1.546, 6.213, -7.964], [-0.002, 3.563, -7.862], [-3.069, 8.876, -7.861], [0.008, 8.884, -7.867], [1.544, 6.223, -7.867], [3.09, 3.561, -7.805], [-0.008, 5.341, -7.264], [-1.532, 7.981, -7.264], [-3.066, 5.336, -7.26], [1.541, 2.667, -7.236], [-4.605, 7.994, -7.226], [-1.534, 2.673, -7.226], [-3.069, 5.334, -5.362], [-1.535, 7.985, -5.363], [-1.537, 2.67, -5.339], [-0.006, 5.336, -5.363], [0.006, -0.001, -5.34], [1.538, 2.664, -5.342], [0.002, 8.878, -4.723], [1.544, 0.887, -4.718], [1.536, 6.22, -4.723], [-1.538, 6.218, -4.719], [3.078, 3.554, -4.716], [0.002, 3.559, -4.718], [0.0, 8.882, -2.831], [1.538, 0.888, -2.831], [1.538, 6.217, -2.831], [-1.538, 6.217, -2.831], [3.077, 3.553, -2.831], [0.0, 3.553, -2.831], [-1.538, 9.77, -2.204], [0.0, 1.776, -2.204], [0.0, 7.105, -2.204], [-3.077, 7.105, -2.204], [1.538, 4.441, -2.204], [-1.538, 4.441, -2.204], [-1.538, 9.77, -0.317], [0.0, 1.776, -0.317], [0.0, 7.105, -0.317], [-3.077, 7.105, -0.317], [1.538, 4.441, -0.317], [-1.538, 4.441, -0.317], [-3.077, 5.329, 0.307], [-1.538, 7.993, 0.307], [-1.538, 2.664, 0.307], [0.0, 5.329, 0.307], [0.0, 0.0, 0.307], [1.538, 2.664, 0.307], [-3.077, 5.329, 2.2], [-1.538, 7.993, 2.2], [-1.538, 2.664, 2.2], [0.0, 5.329, 2.2], [0.0, 0.0, 2.2], [1.538, 2.664, 2.2], [-1.538, 9.77, 2.831], [0.0, 1.776, 2.831], [0.0, 7.105, 2.831], [-3.077, 7.105, 2.831], [1.538, 4.441, 2.831], [-1.538, 4.441, 2.831], [-1.533, 9.757, 4.709], [0.012, 1.783, 4.699], [-0.009, 7.099, 4.742], [-3.075, 7.094, 4.734], [1.529, 4.451, 4.709], [-1.547, 4.447, 4.734], [0.001, 8.872, 5.375], [1.542, 0.881, 5.327], [1.531, 6.222, 5.376], [-1.546, 6.213, 5.402], [3.083, 3.556, 5.267], [-0.005, 3.558, 5.327], [3.082, 3.555, 7.105], [-3.06, 8.876, 7.212], [0.003, 3.569, 7.212], [-0.021, 8.876, 7.287], [1.522, 6.202, 7.288], [-1.528, 6.223, 7.343], [1.558, 2.676, 7.722], [-1.522, 2.64, 7.794], [-0.013, 0.027, 7.794], [-1.559, 8.013, 7.916], [0.006, 5.301, 7.916], [1.525, 7.986, 7.972], [1.831, 2.833, 9.543], [3.079, 4.975, 9.622], [4.31, 2.842, 9.622], [1.539, 7.993, 9.863], [-1.705, 8.26, 10.252], [0.148, 5.051, 10.253], [0.341, 1.972, 11.035], [-3.962, 6.915, 11.226], [-2.144, 3.769, 11.225], [2.722, 3.345, 12.43], [1.482, 7.959, 13.211], [-3.327, 8.582, 13.54], [-0.382, 3.482, 13.541], [-0.695, 9.369, 13.935], [1.616, 5.368, 13.934], [-0.874, 6.598, 14.554], [2.638, 3.296, 15.5], [0.66, 9.219, 16.284], [0.252, 4.558, 16.24], [2.164, 6.614, 16.284], [-2.074, 8.59, 16.241], [0.181, 1.876, 17.015], [-0.971, 6.54, 17.825], [1.668, 4.436, 18.667], [-3.371, 7.849, 18.653], [3.141, 1.885, 18.667], [-1.037, 3.808, 18.653], [1.2, 7.794, 19.491], [0.05, 1.801, 20.398]]}}, {"contact_face": "(110)", "contact_strains_percent": [1.5, -6.8], "area_angstrom2": 24.6, "formula": "C24Rh9Si26Sn12", "electron_barrier_eV": 1.67, "hole_barrier_eV": 1.24, "interface_energy_J_per_m2": 1.35, "rough_electron_barrier_at_the_opposite_face_eV": 1.29, "k_mesh": [6, 6, 1], "largest_force_eV_per_angstrom": 0.099, "relaxation_settled": true, "thickest_mixed_layer_angstrom": 0.0, "contact_atoms": 21, "contact_atoms_over_3.6_angstrom_from_the_semiconductors": 14, "structure_from_the_learned_potential": {"lattice_angstrom": [[4.615, 2.664, 0.0], [-4.615, 2.664, 0.0], [-3.961, -0.537, 37.496]], "species": ["Sn", "Sn", "Sn", "Rh", "Rh", "Rh", "Si", "Si", "Si", "C", "C", "C", "Si", "Si", "Si", "C", "C", "C", "Si", "Si", "Si", "C", "C", "C", "Si", "Si", "Si", "C", "C", "C", "Si", "Si", "Si", "C", "C", "C", "Si", "Si", "Si", "C", "C", "C", "Si", "Si", "Si", "C", "C", "C", "Si", "Si", "Si", "C", "C", "C", "Si", "Si", "Sn", "Rh", "Rh", "Sn", "Sn", "Sn", "Rh", "Rh", "Sn", "Sn", "Sn", "Sn", "Rh", "Rh", "Sn"], "cartesian_positions_angstrom": [[-3.737, 3.218, -14.871], [2.444, 3.163, -14.872], [-0.603, 3.213, -13.112], [1.649, 4.513, -12.768], [4.003, 3.293, -12.534], [1.771, 1.834, -12.534], [1.548, 4.447, -10.445], [3.054, 1.831, -10.416], [0.035, 1.733, -10.414], [-3.059, 3.548, -9.732], [-0.013, 3.547, -9.827], [-1.536, 0.91, -9.733], [-0.004, 3.553, -7.906], [-3.07, 3.554, -7.857], [-1.536, 0.896, -7.858], [1.532, 2.672, -7.252], [-4.613, 2.658, -7.252], [-1.531, 2.671, -7.239], [-1.534, 2.667, -5.35], [0.001, -0.003, -5.356], [1.536, 2.668, -5.356], [1.538, 0.889, -4.72], [-1.538, 0.888, -4.72], [0.001, 3.554, -4.714], [1.538, 0.888, -2.831], [-1.538, 0.888, -2.831], [0.0, 3.553, -2.831], [0.0, 1.776, -2.204], [1.538, 4.441, -2.204], [-1.538, 4.441, -2.204], [0.0, 1.776, -0.317], [1.538, 4.441, -0.317], [-1.538, 4.441, -0.317], [-1.538, 2.664, 0.307], [0.0, 0.0, 0.307], [1.538, 2.664, 0.307], [-1.538, 2.664, 2.2], [0.0, 0.0, 2.2], [1.538, 2.664, 2.2], [0.0, 1.776, 2.831], [1.538, 4.441, 2.831], [-1.538, 4.441, 2.831], [-0.002, 1.779, 4.722], [1.54, 4.435, 4.722], [-1.537, 4.44, 4.725], [1.531, 0.882, 5.332], [-1.532, 0.885, 5.357], [0.002, 3.557, 5.356], [1.514, 0.871, 7.218], [-1.514, 0.876, 7.264], [0.005, 3.574, 7.264], [1.54, 2.653, 7.814], [-1.546, 2.666, 7.815], [0.004, -0.002, 7.929], [1.713, 2.382, 9.649], [-1.694, 2.95, 9.651], [-4.606, 2.662, 10.359], [0.008, 2.644, 11.168], [-2.314, 1.339, 11.168], [-1.559, 2.722, 13.426], [1.585, 2.603, 13.422], [-4.604, 2.66, 14.82], [0.015, 2.659, 15.774], [-2.293, 1.329, 15.775], [-2.296, 3.993, 16.546], [0.746, 4.049, 18.037], [-0.723, 1.268, 18.037], [-2.291, 3.99, 19.53], [-2.295, 1.331, 20.329], [0.02, 2.652, 20.35], [-4.606, 2.656, 21.254]]}, "structure_relaxed_in_r2scan": {"lattice_angstrom": [[4.615, 2.664, 0.0], [-4.615, 2.664, 0.0], [-3.967, -0.545, 37.534]], "species": ["Sn", "Sn", "Sn", "Rh", "Rh", "Rh", "Si", "Si", "Si", "C", "C", "C", "Si", "Si", "Si", "C", "C", "C", "Si", "Si", "Si", "C", "C", "C", "Si", "Si", "Si", "C", "C", "C", "Si", "Si", "Si", "C", "C", "C", "Si", "Si", "Si", "C", "C", "C", "Si", "Si", "Si", "C", "C", "C", "Si", "Si", "Si", "C", "C", "C", "Si", "Si", "Sn", "Rh", "Rh", "Sn", "Sn", "Sn", "Rh", "Rh", "Sn", "Sn", "Sn", "Sn", "Rh", "Rh", "Sn"], "cartesian_positions_angstrom": [[-3.721, 3.205, -14.893], [2.44, 3.179, -14.897], [-0.603, 3.206, -13.163], [1.622, 4.495, -12.785], [4.009, 3.339, -12.492], [1.819, 1.811, -12.505], [1.536, 4.439, -10.455], [3.046, 1.816, -10.398], [0.017, 1.73, -10.396], [-3.073, 3.536, -9.737], [-0.02, 3.541, -9.822], [-1.552, 0.9, -9.735], [-0.006, 3.55, -7.899], [-3.072, 3.552, -7.855], [-1.538, 0.894, -7.854], [1.532, 2.668, -7.252], [-4.616, 2.659, -7.252], [-1.533, 2.669, -7.24], [-1.535, 2.667, -5.347], [0.001, -0.003, -5.352], [1.535, 2.668, -5.352], [1.538, 0.89, -4.724], [-1.538, 0.888, -4.724], [0.001, 3.554, -4.718], [1.538, 0.888, -2.831], [-1.538, 0.888, -2.831], [0.0, 3.553, -2.831], [0.0, 1.776, -2.204], [1.538, 4.441, -2.204], [-1.538, 4.441, -2.204], [0.0, 1.776, -0.317], [1.538, 4.441, -0.317], [-1.538, 4.441, -0.317], [-1.538, 2.664, 0.307], [0.0, 0.0, 0.307], [1.538, 2.664, 0.307], [-1.538, 2.664, 2.2], [0.0, 0.0, 2.2], [1.538, 2.664, 2.2], [0.0, 1.776, 2.831], [1.538, 4.441, 2.831], [-1.538, 4.441, 2.831], [-0.002, 1.778, 4.719], [1.54, 4.435, 4.719], [-1.536, 4.441, 4.722], [1.533, 0.883, 5.329], [-1.533, 0.886, 5.355], [0.002, 3.556, 5.354], [1.522, 0.875, 7.207], [-1.512, 0.879, 7.254], [0.008, 3.574, 7.252], [1.545, 2.654, 7.822], [-1.54, 2.67, 7.822], [0.011, 0.002, 7.908], [1.691, 2.391, 9.653], [-1.68, 2.936, 9.653], [-4.61, 2.666, 10.286], [0.007, 2.663, 11.179], [-2.303, 1.333, 11.174], [-1.546, 2.732, 13.422], [1.564, 2.589, 13.421], [-4.609, 2.656, 14.801], [0.014, 2.651, 15.805], [-2.301, 1.332, 15.75], [-2.293, 3.99, 16.524], [0.738, 4.045, 18.044], [-0.726, 1.264, 18.05], [-2.291, 3.993, 19.522], [-2.321, 1.34, 20.313], [0.014, 2.629, 20.382], [-4.617, 2.648, 21.254]]}}, {"contact_face": "(101)", "contact_strains_percent": [5.0, -1.3], "area_angstrom2": 57.4, "formula": "C56Rh17Si63Sn25", "electron_barrier_eV": 1.26, "hole_barrier_eV": 1.65, "interface_energy_J_per_m2": 1.51, "rough_electron_barrier_at_the_opposite_face_eV": 0.94, "k_mesh": [6, 4, 1], "largest_force_eV_per_angstrom": 0.072, "relaxation_settled": true, "thickest_mixed_layer_angstrom": 0.0, "contact_atoms": 42, "contact_atoms_over_3.6_angstrom_from_the_semiconductors": 28, "structure_from_the_learned_potential": {"lattice_angstrom": [[4.615, 2.664, 0.0], [-7.692, 7.993, 0.0], [-3.149, 0.183, 37.089]], "species": ["Sn", "Sn", "Rh", "Rh", "Sn", "Sn", "Sn", "Sn", "Sn", "Rh", "Sn", "Rh", "Rh", "Rh", "Si", "Si", "Si", "Si", "Si", "Si", "Si", "C", "C", "C", "C", "C", "C", "C", "Si", "Si", "Si", "Si", "Si", "Si", "Si", "C", "C", "C", "C", "C", "C", "C", "Si", "Si", "Si", "Si", "Si", "Si", "Si", "C", "C", "C", "C", "C", "C", "C", "Si", "Si", "Si", "Si", "Si", "Si", "Si", "C", "C", "C", "C", "C", "C", "C", "Si", "Si", "Si", "Si", "Si", "Si", "Si", "C", "C", "C", "C", "C", "C", "C", "Si", "Si", "Si", "Si", "Si", "Si", "Si", "C", "C", "C", "C", "C", "C", "C", "Si", "Si", "Si", "Si", "Si", "Si", "Si", "C", "C", "C", "C", "C", "C", "C", "Si", "Si", "Si", "Si", "Si", "Si", "Si", "C", "C", "C", "C", "C", "C", "C", "Si", "Si", "Si", "Si", "Si", "Si", "Si", "Rh", "Rh", "Rh", "Sn", "Sn", "Sn", "Sn", "Rh", "Rh", "Sn", "Sn", "Sn", "Rh", "Rh", "Sn", "Sn", "Sn", "Sn", "Rh", "Rh", "Sn", "Sn", "Sn", "Sn", "Rh", "Rh", "Sn", "Sn"], "cartesian_positions_angstrom": [[-1.036, 2.243, -15.79], [-4.977, 6.276, -15.682], [-2.652, 4.891, -15.456], [1.386, 0.73, -15.156], [0.01, 5.538, -15.15], [-3.944, 9.96, -14.276], [-2.278, 6.482, -13.162], [-2.233, 3.21, -13.14], [0.739, 2.252, -13.036], [-4.398, 4.809, -13.093], [-5.413, 7.31, -12.918], [-0.114, 4.739, -12.549], [3.032, 3.438, -12.061], [-3.206, 8.795, -12.008], [0.048, 7.137, -10.632], [-1.435, 4.464, -10.456], [1.474, 4.456, -10.419], [3.038, 1.767, -10.324], [-0.029, 1.743, -10.326], [-6.167, 7.1, -10.31], [-3.071, 7.108, -10.299], [-3.045, 3.59, -9.868], [-1.492, 6.246, -9.829], [-4.611, 6.209, -9.788], [-6.177, 8.868, -9.737], [3.036, 3.555, -9.718], [0.008, 3.516, -9.721], [-3.086, 8.888, -9.687], [-3.064, 3.571, -7.939], [-1.516, 6.228, -7.912], [-4.612, 6.206, -7.879], [-0.0, 3.547, -7.846], [-6.165, 8.877, -7.831], [3.056, 3.56, -7.84], [-3.084, 8.88, -7.814], [-3.06, 5.336, -7.285], [0.016, 5.341, -7.283], [-1.533, 7.993, -7.251], [-1.55, 2.673, -7.254], [-4.623, 7.984, -7.241], [4.601, 2.668, -7.231], [1.534, 2.658, -7.227], [-4.617, 7.986, -5.34], [-3.068, 5.329, -5.369], [-1.532, 7.989, -5.349], [-1.545, 2.672, -5.353], [0.007, 5.337, -5.368], [-0.004, 0.003, -5.334], [1.536, 2.665, -5.335], [1.539, 0.886, -4.716], [-4.609, 6.212, -4.726], [-3.075, 8.879, -4.723], [-3.078, 3.558, -4.727], [-1.534, 6.215, -4.73], [3.074, 3.558, -4.717], [-0.003, 3.558, -4.727], [1.538, 0.888, -2.831], [-4.615, 6.217, -2.831], [-3.077, 8.882, -2.831], [-3.077, 3.553, -2.831], [-1.538, 6.217, -2.831], [3.077, 3.553, -2.831], [0.0, 3.553, -2.831], [0.0, 1.776, -2.204], [-6.153, 7.105, -2.204], [-4.615, 9.77, -2.204], [0.0, 7.105, -2.204], [-3.077, 7.105, -2.204], [1.538, 4.441, -2.204], [-1.538, 4.441, -2.204], [0.0, 1.776, -0.317], [-6.153, 7.105, -0.317], [-4.615, 9.77, -0.317], [0.0, 7.105, -0.317], [-3.077, 7.105, -0.317], [1.538, 4.441, -0.317], [-1.538, 4.441, -0.317], [-4.615, 7.993, 0.307], [-3.077, 5.329, 0.307], [-1.538, 7.993, 0.307], [-1.538, 2.664, 0.307], [0.0, 5.329, 0.307], [0.0, 0.0, 0.307], [1.538, 2.664, 0.307], [-4.615, 7.993, 2.2], [-3.077, 5.329, 2.2], [-1.538, 7.993, 2.2], [-1.538, 2.664, 2.2], [0.0, 5.329, 2.2], [0.0, 0.0, 2.2], [1.538, 2.664, 2.2], [0.0, 1.776, 2.831], [-6.153, 7.105, 2.831], [-4.615, 9.77, 2.831], [0.0, 7.105, 2.831], [-3.077, 7.105, 2.831], [1.538, 4.441, 2.831], [-1.538, 4.441, 2.831], [0.002, 1.781, 4.705], [-6.157, 7.099, 4.708], [-4.612, 9.776, 4.71], [0.004, 7.092, 4.732], [-3.082, 7.103, 4.719], [1.545, 4.441, 4.724], [-1.544, 4.436, 4.732], [1.539, 0.889, 5.306], [-4.622, 6.209, 5.342], [-3.083, 8.881, 5.345], [-3.072, 3.537, 5.4], [-1.545, 6.217, 5.359], [3.09, 3.559, 5.35], [0.005, 3.554, 5.34], [1.544, 0.897, 7.171], [0.024, 3.554, 7.222], [-4.651, 6.207, 7.229], [-3.092, 8.883, 7.236], [-1.566, 6.217, 7.253], [3.112, 3.561, 7.248], [-3.072, 3.522, 7.328], [1.584, 2.663, 7.812], [-4.648, 7.992, 7.826], [-3.122, 5.321, 7.857], [-7.658, 8.0, 7.841], [-1.574, 7.999, 7.883], [-0.038, 5.308, 7.907], [-1.47, 2.656, 7.925], [-4.936, 7.946, 9.689], [1.616, 2.428, 9.703], [-7.377, 8.052, 9.715], [-3.063, 5.344, 9.734], [-0.581, 5.193, 9.744], [-0.853, 2.681, 9.76], [-1.672, 8.259, 9.773], [-3.295, 7.209, 11.09], [3.236, 3.42, 11.132], [-0.132, 7.051, 11.136], [-2.598, 3.013, 11.826], [-4.194, 9.234, 12.716], [-0.762, 5.039, 13.018], [-4.067, 5.848, 13.432], [-1.926, 7.514, 13.52], [1.81, 3.582, 13.52], [-0.025, 1.619, 13.405], [-6.547, 7.235, 14.91], [-2.728, 3.208, 15.058], [-3.984, 8.028, 15.349], [-0.1, 3.882, 15.497], [-1.513, 6.418, 15.844], [2.314, 2.386, 15.807], [-4.364, 5.792, 17.172], [-0.517, 1.725, 17.128], [-1.983, 4.336, 17.533], [-5.774, 8.187, 17.527], [0.705, 4.933, 17.922], [-3.162, 8.975, 17.85], [-1.829, 6.586, 19.189], [1.896, 2.521, 19.398], [-3.77, 4.502, 19.638], [-0.089, 0.572, 19.526], [-1.364, 3.037, 20.055], [-5.384, 7.233, 20.062]]}, "structure_relaxed_in_r2scan": {"lattice_angstrom": [[4.615, 2.664, 0.0], [-7.692, 7.993, 0.0], [-3.136, 0.024, 37.089]], "species": ["Sn", "Sn", "Rh", "Rh", "Sn", "Sn", "Sn", "Sn", "Sn", "Rh", "Sn", "Rh", "Rh", "Rh", "Si", "Si", "Si", "Si", "Si", "Si", "Si", "C", "C", "C", "C", "C", "C", "C", "Si", "Si", "Si", "Si", "Si", "Si", "Si", "C", "C", "C", "C", "C", "C", "C", "Si", "Si", "Si", "Si", "Si", "Si", "Si", "C", "C", "C", "C", "C", "C", "C", "Si", "Si", "Si", "Si", "Si", "Si", "Si", "C", "C", "C", "C", "C", "C", "C", "Si", "Si", "Si", "Si", "Si", "Si", "Si", "C", "C", "C", "C", "C", "C", "C", "Si", "Si", "Si", "Si", "Si", "Si", "Si", "C", "C", "C", "C", "C", "C", "C", "Si", "Si", "Si", "Si", "Si", "Si", "Si", "C", "C", "C", "C", "C", "C", "C", "Si", "Si", "Si", "Si", "Si", "Si", "Si", "C", "C", "C", "C", "C", "C", "C", "Si", "Si", "Si", "Si", "Si", "Si", "Si", "Rh", "Rh", "Rh", "Sn", "Sn", "Sn", "Sn", "Rh", "Rh", "Sn", "Sn", "Sn", "Rh", "Rh", "Sn", "Sn", "Sn", "Sn", "Rh", "Rh", "Sn", "Sn", "Sn", "Sn", "Rh", "Rh", "Sn", "Sn"], "cartesian_positions_angstrom": [[-0.972, 2.281, -15.712], [-5.003, 6.416, -15.698], [-2.699, 5.067, -15.518], [1.382, 0.797, -15.198], [-0.013, 5.665, -15.16], [-3.944, 10.002, -14.301], [-2.295, 6.493, -13.167], [-2.242, 3.179, -13.161], [0.745, 2.274, -12.999], [-4.394, 4.832, -13.087], [-5.422, 7.346, -12.918], [-0.154, 4.776, -12.546], [3.033, 3.429, -12.0], [-3.216, 8.777, -11.992], [0.042, 7.12, -10.63], [-1.442, 4.444, -10.469], [1.471, 4.445, -10.431], [3.034, 1.75, -10.308], [-0.013, 1.736, -10.327], [-6.148, 7.105, -10.329], [-3.07, 7.094, -10.305], [-3.045, 3.574, -9.86], [-1.498, 6.229, -9.824], [-4.612, 6.197, -9.784], [-6.174, 8.856, -9.709], [3.037, 3.547, -9.712], [0.009, 3.504, -9.723], [-3.073, 8.877, -9.7], [-3.065, 3.558, -7.94], [-1.521, 6.216, -7.914], [-4.612, 6.199, -7.888], [0.002, 3.535, -7.852], [-6.162, 8.87, -7.827], [3.057, 3.551, -7.84], [-3.081, 8.873, -7.822], [-3.064, 5.326, -7.278], [0.014, 5.329, -7.278], [-1.533, 7.984, -7.25], [-1.549, 2.665, -7.247], [-4.618, 7.976, -7.236], [4.601, 2.659, -7.227], [1.535, 2.652, -7.218], [-4.615, 7.983, -5.342], [-3.07, 5.325, -5.37], [-1.532, 7.986, -5.352], [-1.545, 2.668, -5.352], [0.005, 5.332, -5.369], [-0.006, -0.003, -5.335], [1.535, 2.661, -5.335], [1.538, 0.882, -4.715], [-4.61, 6.209, -4.723], [-3.075, 8.876, -4.72], [-3.078, 3.555, -4.725], [-1.536, 6.212, -4.728], [3.074, 3.554, -4.714], [-0.003, 3.555, -4.723], [1.538, 0.888, -2.831], [-4.615, 6.217, -2.831], [-3.077, 8.882, -2.831], [-3.077, 3.553, -2.831], [-1.538, 6.217, -2.831], [3.077, 3.553, -2.831], [0.0, 3.553, -2.831], [0.0, 1.776, -2.204], [-6.153, 7.105, -2.204], [-4.615, 9.77, -2.204], [0.0, 7.105, -2.204], [-3.077, 7.105, -2.204], [1.538, 4.441, -2.204], [-1.538, 4.441, -2.204], [0.0, 1.776, -0.317], [-6.153, 7.105, -0.317], [-4.615, 9.77, -0.317], [0.0, 7.105, -0.317], [-3.077, 7.105, -0.317], [1.538, 4.441, -0.317], [-1.538, 4.441, -0.317], [-4.615, 7.993, 0.307], [-3.077, 5.329, 0.307], [-1.538, 7.993, 0.307], [-1.538, 2.664, 0.307], [0.0, 5.329, 0.307], [0.0, 0.0, 0.307], [1.538, 2.664, 0.307], [-4.615, 7.993, 2.2], [-3.077, 5.329, 2.2], [-1.538, 7.993, 2.2], [-1.538, 2.664, 2.2], [0.0, 5.329, 2.2], [0.0, 0.0, 2.2], [1.538, 2.664, 2.2], [0.0, 1.776, 2.831], [-6.153, 7.105, 2.831], [-4.615, 9.77, 2.831], [0.0, 7.105, 2.831], [-3.077, 7.105, 2.831], [1.538, 4.441, 2.831], [-1.538, 4.441, 2.831], [0.003, 1.782, 4.707], [-6.157, 7.104, 4.711], [-4.61, 9.779, 4.713], [0.005, 7.097, 4.732], [-3.081, 7.107, 4.719], [1.549, 4.444, 4.726], [-1.542, 4.438, 4.732], [1.541, 0.892, 5.306], [-4.621, 6.215, 5.335], [-3.083, 8.884, 5.347], [-3.072, 3.541, 5.395], [-1.544, 6.219, 5.352], [3.093, 3.561, 5.349], [0.008, 3.556, 5.334], [1.55, 0.902, 7.17], [0.028, 3.557, 7.213], [-4.644, 6.215, 7.218], [-3.087, 8.887, 7.241], [-1.56, 6.22, 7.243], [3.118, 3.561, 7.249], [-3.073, 3.532, 7.325], [1.588, 2.669, 7.813], [-4.645, 7.996, 7.827], [-3.116, 5.333, 7.859], [-7.648, 8.006, 7.849], [-1.562, 8.002, 7.865], [-0.037, 5.311, 7.896], [-1.47, 2.66, 7.911], [-4.929, 7.903, 9.698], [1.595, 2.482, 9.706], [-7.367, 8.104, 9.731], [-3.085, 5.367, 9.74], [-0.554, 5.191, 9.746], [-0.86, 2.666, 9.746], [-1.633, 8.225, 9.752], [-3.247, 7.234, 11.081], [3.223, 3.428, 11.134], [-0.121, 7.035, 11.14], [-2.577, 3.035, 11.811], [-4.164, 9.261, 12.698], [-0.762, 5.052, 13.013], [-4.067, 5.821, 13.469], [-1.952, 7.551, 13.499], [1.752, 3.656, 13.523], [-0.067, 1.643, 13.471], [-6.561, 7.266, 14.922], [-2.805, 3.281, 15.066], [-3.99, 8.059, 15.315], [-0.144, 3.826, 15.501], [-1.544, 6.432, 15.83], [2.285, 2.38, 15.781], [-4.387, 5.759, 17.248], [-0.556, 1.686, 17.096], [-2.013, 4.355, 17.525], [-5.784, 8.139, 17.505], [0.696, 4.898, 17.918], [-3.169, 8.932, 17.84], [-1.808, 6.541, 19.196], [1.894, 2.494, 19.372], [-3.741, 4.369, 19.698], [-0.1, 0.565, 19.491], [-1.353, 2.985, 20.089], [-5.436, 7.277, 20.082]]}}], "notes_on_the_results": {"notes": ["the search could add or remove atoms at the chemical potentials given, as if from a reservoir, and the interface energy includes what that gained; had the two crystals been their only source, with pure elements left over, the same cells would give 2.16 J/m², or less if those elements reacted in turn"]}, "run_times": ["structure search with the learned potential PET-MAD, 4 runs (71 to 161 atoms): 467 to 922 s each on 16 vCPUs (AMD EPYC).", "r²SCAN relaxation in our DFT code, 3 runs (71 to 161 atoms): 102 to 286 s each on 16 vCPUs (AMD EPYC, Intel Xeon).", "r²SCAN single point in our DFT code (137 atoms): 705 s on 16 vCPUs (AMD EPYC).", "r²SCAN single point in our DFT code, 2 runs (71 to 161 atoms): 67 to 303 s each on 16 vCPUs (AMD EPYC)."]}